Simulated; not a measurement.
{"formula": "LiZnN", "space_group": "F-43m", "property": "the band gap in the modified Becke–Johnson potential, a semilocal stand-in for a hybrid", "method": {"name": "the mBJ potential, starting from the crystal as relaxed in r²SCAN", "program": "VASP 6.6.1", "run_in": "mBJ", "in_general": "Tran and Blaha's potential (2009) is made for gaps. It is self-consistent on the ground state's structure and magnetic order, without spin–orbit coupling. In our tests against measured gaps, it erred by 0.2 eV without bias for 29 common s–p semiconductors, where r²SCAN was 0.55 too low. mBJ averaged 0.7 too low for wide-gap insulators, 0.4 for empty d shells and 1.3 for copper(I). Open d shells can be far off. VASP gives the potential and its levels, and our own scripts find the band edges.", "caveats": ["The authors of mBJ fitted its two parameters to the measured band gaps of 23 solids, and this crystal may have been among them."]}, "values": {"band_gap_in_mBJ_in_eV": 1.83, "excess_of_the_least_direct_gap_over_the_band_gap_in_mBJ_in_eV": 0}, "structure": {"cell": {"a": 4.863}, "sites": [["Li", "4a", 0, 0, 0], ["Zn", "4b", 0.5, 0.5, 0.5], ["N", "4c", 0.25, 0.25, 0.25]], "relaxed_in": "r²SCAN", "starting_structure": "a measured one from the Crystallography Open Database"}, "notes_on_the_results": {"notes": ["Band gap in mBJ, by VASP, on the structure that r²SCAN gave: 1.83 eV, direct, at Γ.", "The potential's strength c, which follows from the cell's mean of |∇ρ|/ρ, is 1.33. Becke and Johnson's own potential has c = 1.", "Band gap in r²SCAN itself, by our DFT code in the ground state: 1.05 eV, direct, at Γ."]}, "run_times": {"this_calculation": ["VASP, mBJ ground state and band-edge search (3 atoms, 7×7×7 k-mesh): 23 s on 16 vCPUs (Intel Xeon)."]}}